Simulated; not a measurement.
{"series": "decomposition of an adsorbed fragment, as the crystal changes (reaction: Si₂H₅* → SiH₂* + SiH₃*; face: (001)-2×1; cover of the other sites: none; site: neighbouring atoms of two dimers in one row; other atom's group: H)", "what_changes": "the crystal", "about": "These values are gathered from the members' own records, and the series may have further members that aren't given here. A pair of members is compared in the methods that have both. The methods disagree on it if two put it in opposite orders, each by more than any stated margin, and it's otherwise too close to tell if one is within that margin. Signs are counted likewise. A percentage is null where the mean size is within the margin. Agreement between methods doesn't show that they're right.", "quantities": [{"quantity": "the barrier from the lowest earlier minimum on the surface to the saddle, in eV", "methods_and_checks": ["Plane-wave PAW DFT on slabs in the DFT code, with no zero-point terms. A learned potential proposed the structures, r²SCAN+rVV10 converged them, and any other method is a single point on those. This sort of step missed our check against measurements. Against a barrier that we estimated from the measured lifetime of SiH₃ on Si(001) and an assumed prefactor, with zero-point terms added and the lowest of our mechanisms, r²SCAN+rVV10 was 0.34 eV too low (36% of its size). On the same structures the error was 0.34 eV (37%) in HSE06-D3(BJ), 0.53 eV (56%) in rev-vdW-DF2, 0.40 eV (43%) in RPBE. RPBE has no dispersion term, so can put a state that dispersion binds, as it does a large adsorbed molecule, far too high. The methods' agreement is therefore also counted without it."], "members": [{"member": "Ge, at neighbouring atoms of two dimers in one row (Ge–Si₂H₅ and Ge–H)", "note": "Its own record lists a doubt.", "r²SCAN+rVV10": 0.51, "HSE06-D3(BJ)": 0.52, "rev-vdW-DF2": 0.52, "RPBE": 0.62}, {"member": "Si, at neighbouring atoms of two dimers in one row (Si–Si₂H₅ and Si–H)", "note": "Its own record lists a doubt. In one of its states a bare dimer is flat, and the methods disagree on what that costs.", "r²SCAN+rVV10": 0.74, "HSE06-D3(BJ)": 0.85, "rev-vdW-DF2": 0.91, "RPBE": 1.11}], "agreement": {"margin": 0.03, "all methods but RPBE": {"on_each_member's_sign": {"agree": 2, "disagree": 0}, "on_each_pair's_order": {"agree": 1, "disagree": 0}}, "all methods": {"on_each_member's_sign": {"agree": 2, "disagree": 0}, "on_each_pair's_order": {"agree": 1, "disagree": 0}}, "HSE06-D3(BJ) against r²SCAN+rVV10": {"on_each_member's_sign": {"agree": 2, "disagree": 0}, "on_each_pair's_order": {"agree": 1, "disagree": 0}, "mean_difference": 0.06, "mean_absolute_difference_as_percent_of_the_mean_size": 9.6, "mean_absolute_difference_in_changes_between_members_as_percent_of_their_mean_size": 43.5}, "rev-vdW-DF2 against r²SCAN+rVV10": {"on_each_member's_sign": {"agree": 2, "disagree": 0}, "on_each_pair's_order": {"agree": 1, "disagree": 0}, "mean_difference": 0.09, "mean_absolute_difference_as_percent_of_the_mean_size": 14.4, "mean_absolute_difference_in_changes_between_members_as_percent_of_their_mean_size": 69.6}, "RPBE against r²SCAN+rVV10": {"on_each_member's_sign": {"agree": 2, "disagree": 0}, "on_each_pair's_order": {"agree": 1, "disagree": 0}, "mean_difference": 0.24, "mean_absolute_difference_as_percent_of_the_mean_size": 38.4, "mean_absolute_difference_in_changes_between_members_as_percent_of_their_mean_size": 113.0}}}, {"quantity": "the largest rise on the whole way from the reactants to the products, any desorption included, in eV", "methods_and_checks": ["Plane-wave PAW DFT on slabs in the DFT code, with no zero-point terms. A learned potential proposed the structures, r²SCAN+rVV10 converged them, and any other method is a single point on those. This sort of step missed our check against measurements. Against a barrier that we estimated from the measured lifetime of SiH₃ on Si(001) and an assumed prefactor, with zero-point terms added and the lowest of our mechanisms, r²SCAN+rVV10 was 0.34 eV too low (36% of its size). On the same structures the error was 0.34 eV (37%) in HSE06-D3(BJ), 0.53 eV (56%) in rev-vdW-DF2, 0.40 eV (43%) in RPBE. RPBE has no dispersion term, so can put a state that dispersion binds, as it does a large adsorbed molecule, far too high. The methods' agreement is therefore also counted without it."], "members": [{"member": "Ge, at neighbouring atoms of two dimers in one row (Ge–Si₂H₅ and Ge–H)", "note": "Its own record lists a doubt.", "r²SCAN+rVV10": 0.51, "HSE06-D3(BJ)": 0.52, "rev-vdW-DF2": 0.52, "RPBE": 0.62}, {"member": "Si, at neighbouring atoms of two dimers in one row (Si–Si₂H₅ and Si–H)", "note": "Its own record lists a doubt. In one of its states a bare dimer is flat, and the methods disagree on what that costs.", "r²SCAN+rVV10": 0.74, "HSE06-D3(BJ)": 0.85, "rev-vdW-DF2": 0.91, "RPBE": 1.11}], "agreement": {"margin": 0.03, "all methods but RPBE": {"on_each_member's_sign": {"agree": 2, "disagree": 0}, "on_each_pair's_order": {"agree": 1, "disagree": 0}}, "all methods": {"on_each_member's_sign": {"agree": 2, "disagree": 0}, "on_each_pair's_order": {"agree": 1, "disagree": 0}}, "HSE06-D3(BJ) against r²SCAN+rVV10": {"on_each_member's_sign": {"agree": 2, "disagree": 0}, "on_each_pair's_order": {"agree": 1, "disagree": 0}, "mean_difference": 0.06, "mean_absolute_difference_as_percent_of_the_mean_size": 9.6, "mean_absolute_difference_in_changes_between_members_as_percent_of_their_mean_size": 43.5}, "rev-vdW-DF2 against r²SCAN+rVV10": {"on_each_member's_sign": {"agree": 2, "disagree": 0}, "on_each_pair's_order": {"agree": 1, "disagree": 0}, "mean_difference": 0.09, "mean_absolute_difference_as_percent_of_the_mean_size": 14.4, "mean_absolute_difference_in_changes_between_members_as_percent_of_their_mean_size": 69.6}, "RPBE against r²SCAN+rVV10": {"on_each_member's_sign": {"agree": 2, "disagree": 0}, "on_each_pair's_order": {"agree": 1, "disagree": 0}, "mean_difference": 0.24, "mean_absolute_difference_as_percent_of_the_mean_size": 38.4, "mean_absolute_difference_in_changes_between_members_as_percent_of_their_mean_size": 113.0}}}, {"quantity": "the reaction energy, in eV", "methods_and_checks": ["Plane-wave PAW DFT on slabs in the DFT code, with no zero-point terms. A learned potential proposed the structures, r²SCAN+rVV10 converged them, and any other method is a single point on those. This sort of step missed our check against measurements. Against a barrier that we estimated from the measured lifetime of SiH₃ on Si(001) and an assumed prefactor, with zero-point terms added and the lowest of our mechanisms, r²SCAN+rVV10 was 0.34 eV too low (36% of its size). On the same structures the error was 0.34 eV (37%) in HSE06-D3(BJ), 0.53 eV (56%) in rev-vdW-DF2, 0.40 eV (43%) in RPBE. RPBE has no dispersion term, so can put a state that dispersion binds, as it does a large adsorbed molecule, far too high. The methods' agreement is therefore also counted without it."], "members": [{"member": "Ge, at neighbouring atoms of two dimers in one row (Ge–Si₂H₅ and Ge–H)", "note": "Its own record lists a doubt.", "r²SCAN+rVV10": -0.33, "HSE06-D3(BJ)": -0.25, "rev-vdW-DF2": 0.04, "RPBE": 0.06}, {"member": "Si, at neighbouring atoms of two dimers in one row (Si–Si₂H₅ and Si–H)", "note": "Its own record lists a doubt. In one of its states a bare dimer is flat, and the methods disagree on what that costs.", "r²SCAN+rVV10": -1.08, "HSE06-D3(BJ)": -1.02, "rev-vdW-DF2": -0.81, "RPBE": -0.71}], "agreement": {"margin": 0.03, "all methods but RPBE": {"on_each_member's_sign": {"agree": 1, "disagree": 1}, "on_each_pair's_order": {"agree": 1, "disagree": 0}}, "all methods": {"on_each_member's_sign": {"agree": 1, "disagree": 1}, "on_each_pair's_order": {"agree": 1, "disagree": 0}}, "HSE06-D3(BJ) against r²SCAN+rVV10": {"on_each_member's_sign": {"agree": 2, "disagree": 0}, "on_each_pair's_order": {"agree": 1, "disagree": 0}, "mean_difference": 0.07, "mean_absolute_difference_as_percent_of_the_mean_size": 9.9, "mean_absolute_difference_in_changes_between_members_as_percent_of_their_mean_size": 2.7}, "rev-vdW-DF2 against r²SCAN+rVV10": {"on_each_member's_sign": {"agree": 1, "disagree": 1}, "on_each_pair's_order": {"agree": 1, "disagree": 0}, "mean_difference": 0.32, "mean_absolute_difference_as_percent_of_the_mean_size": 45.4, "mean_absolute_difference_in_changes_between_members_as_percent_of_their_mean_size": 13.3}, "RPBE against r²SCAN+rVV10": {"on_each_member's_sign": {"agree": 1, "disagree": 1}, "on_each_pair's_order": {"agree": 1, "disagree": 0}, "mean_difference": 0.38, "mean_absolute_difference_as_percent_of_the_mean_size": 53.9, "mean_absolute_difference_in_changes_between_members_as_percent_of_their_mean_size": 2.7}}}]}